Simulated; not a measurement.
{"material": "amorphous Zr₀.₆Ta₀.₄O₂.₂ on Si", "family": "amorphous insulators on silicon, germanium and other cubic channels", "design": {"channel": "Si", "host": "Zr", "guest": "Ta", "share": 0.4, "nitrogen": 0}, "what": "one periodic stack of amorphous Zr₀.₆Ta₀.₄O₂.₂ and Si(001), with two interfaces", "formula": "Ta14Zr21O93Si88", "method": "A stack is periodic, with two abrupt interfaces on Si(001), and has no native oxide, interlayer, hydrogen or fixed charge. The insulator has just enough extra anions to take the electrons of the faces' cut bonds. The insulator was melted and quenched between the faces by the learned potential PET-MAD, with every mass set to 25 u, under restraints that keep the channel whole, its back bonds free of anions, the anions apart and the film unpolarised. Then r²SCAN relaxed it for up to about eight steps at one k-point, with the channel's inner planes held, and lined up the two sides by the potentials at their atoms. The insulator's edges are medians over 6 cells of the glass alone, which PET-MAD quenched and r²SCAN relaxed. They are from PBE0 with 1/ε∞ of exact exchange, in one snapshot of PET-MAD's zero-point and 300 K vibrations. The channel's edges are HSE06's at r²SCAN's lattice, with the valence edge raised as spin–orbit coupling raises r²SCAN's. The code is our DFT code, but for the channel's lattice and spin–orbit shift and the glass's ε∞, which are VASP's.", "check_against_measurements": {"summary": "This method failed its check, against internal photoemission from one group on 12 channels and photoemission from seven groups on silicon. Between channels, a change in the insulator's conduction edge over the channel's valence edge was 0.68 eV off (root mean square), where 0.5 was allowed and predicting no change gives 0.70. A change of insulator was 0.69 eV off for electrons, against 0.64, and 0.87 for holes, against 0.92. Without silica, both were about twice as far off as predicting no change. Against internal photoemission, the conduction edges of insulators other than silica lay 0.5 eV too low on silicon, on average, and 0.5 eV too high on germanium. Barriers for holes were 0.7 eV too high on average, and Al₂O₃'s and HfO₂'s on silicon 0.9 to 2.3 eV too high. Nine of the alloy channels weren't compared, SiGe among them. The channel's gap, which the barrier for electrons subtracts, is unchecked, as are the density, the permittivity and the bonds.", "properties": {}}, "caveats": ["The potential feels no long-range field, and it sets where the ions near the interface end up, and so the interface's dipole. Melting eight pairs again in r²SCAN moved their mean barriers by up to 0.7 eV, and the standard errors leave that out.", "A stack has a gap if r²SCAN gives it over 0.3 eV at its one k-point. The others are averaged in, and the mean is unsound if they are the majority.", "By our own rule, a cell is partly crystallised if its cations' strongest Bragg peak is over half a perfect crystal's. Glassy ones have 0.15 to 0.4 of it, and some lie between.", "The hybrid's gaps of these glasses can miss those of real films by about 2 eV either way. Silica's is 9.9 eV against a measured 8.9 (Afanas'ev and Stesmans, 2000)."], "why_null": "On silicon, melts by this potential put the conduction edges of Al₂O₃, AlN and ZrO₂ 0.9 to 1.7 eV below those from internal photoemission, so such melts' barriers are left null where the cations are mostly Al or mostly Zr.", "against_photoemission": "This very pair wasn't compared. In the check's ZrO₂ on Si, the insulator's conduction edge over the channel's valence edge is 0.57 eV below the median of 3 series of measurements (whose values span 1.0 eV), and the barrier for holes is 0.30 eV above the median of 3 series of measurements (whose values span 0.6 eV). This design may miss by another amount.", "this_stack": {"electron_barrier_ev": null, "hole_barrier_ev": null, "r2scan_gap_at_one_k_point_ev": 1.048}, "mean_of_all_stacks": {"electron_barrier_ev": null, "hole_barrier_ev": null, "percent_with_a_gap": 90.0}, "partly_crystallised": false, "strongest_bragg_peak_of_the_cations": 0.268, "mean_atom_of_the_channel_faces": {"bonds_to_insulator_anions": 2.062, "bonds_to_insulator_cations": 0.0, "bonds_along_the_face": 0.0, "share_with_under_four_bonds": 0.0}, "largest_force_left_ev_angstrom": 0.119, "quench_ps": 13.8, "structure_from_learned_potential": {"lattice_angstrom": [[10.88, 0.0, 0.0], [0.0, 10.88, 0.0], [0.0, 0.0, 31.83]], "sites_fractional": [["Si", 0.9754, 0.9826, 0.4282], ["Si", 0.2851, 0.2734, 0.432], ["Si", 0.0146, 0.5321, 0.4291], ["Si", 0.2301, 0.7262, 0.4272], ["Si", 0.5368, 0.0048, 0.4331], ["Si", 0.7364, 0.2196, 0.4271], ["Si", 0.5026, 0.4701, 0.4313], ["Si", 0.7742, 0.771, 0.4234], ["Si", 0.1287, 0.3765, 0.3907], ["Si", 0.3833, 0.1192, 0.3906], ["Si", 0.126, 0.8761, 0.3869], ["Si", 0.3834, 0.6177, 0.389], ["Si", 0.6306, 0.3658, 0.3845], ["Si", 0.8767, 0.1209, 0.3825], ["Si", 0.6285, 0.8748, 0.383], ["Si", 0.8809, 0.6285, 0.3818], ["Si", 0.0046, 0.254, 0.344], ["Si", 0.2533, 0.0024, 0.3447], ["Si", 0.0039, 0.7558, 0.3408], ["Si", 0.2514, 0.4993, 0.3442], ["Si", 0.4994, 0.2446, 0.3429], ["Si", 0.7502, 0.0, 0.3402], ["Si", 0.4983, 0.7474, 0.3434], ["Si", 0.7508, 0.4989, 0.3424], ["Si", 0.125, 0.125, 0.2991], ["Si", 0.375, 0.375, 0.2991], ["Si", 0.125, 0.625, 0.2991], ["Si", 0.375, 0.875, 0.2991], ["Si", 0.625, 0.125, 0.2991], ["Si", 0.875, 0.375, 0.2991], ["Si", 0.625, 0.625, 0.2991], ["Si", 0.875, 0.875, 0.2991], ["Si", 0.0, 0.0, 0.2563], ["Si", 0.25, 0.25, 0.2563], ["Si", 0.0, 0.5, 0.2563], ["Si", 0.25, 0.75, 0.2563], ["Si", 0.5, 0.0, 0.2563], ["Si", 0.75, 0.25, 0.2563], ["Si", 0.5, 0.5, 0.2563], ["Si", 0.75, 0.75, 0.2563], ["Si", 0.125, 0.375, 0.2136], ["Si", 0.375, 0.125, 0.2136], ["Si", 0.125, 0.875, 0.2136], ["Si", 0.375, 0.625, 0.2136], ["Si", 0.625, 0.375, 0.2136], ["Si", 0.875, 0.125, 0.2136], ["Si", 0.625, 0.875, 0.2136], ["Si", 0.875, 0.625, 0.2136], ["Si", 0.0, 0.25, 0.1709], ["Si", 0.25, 0.0, 0.1709], ["Si", 0.0, 0.75, 0.1709], ["Si", 0.25, 0.5, 0.1709], ["Si", 0.5, 0.25, 0.1709], ["Si", 0.75, 0.0, 0.1709], ["Si", 0.5, 0.75, 0.1709], ["Si", 0.75, 0.5, 0.1709], ["Si", 0.125, 0.125, 0.1282], ["Si", 0.375, 0.375, 0.1282], ["Si", 0.125, 0.625, 0.1282], ["Si", 0.375, 0.875, 0.1282], ["Si", 0.625, 0.125, 0.1282], ["Si", 0.875, 0.375, 0.1282], ["Si", 0.625, 0.625, 0.1282], ["Si", 0.875, 0.875, 0.1282], ["Si", 0.0044, 0.0001, 0.0859], ["Si", 0.2477, 0.2548, 0.084], ["Si", 0.0038, 0.4984, 0.0823], ["Si", 0.2469, 0.7514, 0.0821], ["Si", 0.4948, 0.0042, 0.0899], ["Si", 0.7457, 0.2596, 0.0854], ["Si", 0.4949, 0.5034, 0.082], ["Si", 0.7502, 0.7485, 0.0898], ["Si", 0.1323, 0.3761, 0.0361], ["Si", 0.3799, 0.1264, 0.0457], ["Si", 0.1225, 0.8831, 0.0376], ["Si", 0.3811, 0.6402, 0.037], ["Si", 0.6253, 0.3804, 0.0377], ["Si", 0.8808, 0.1342, 0.0482], ["Si", 0.6197, 0.8743, 0.0534], ["Si", 0.871, 0.6347, 0.0449], ["Si", 0.9939, 0.2426, 0.9975], ["Si", 0.2868, 0.9832, 0.0002], ["Si", 0.9428, 0.8021, 0.004], ["Si", 0.2638, 0.5088, 0.9926], ["Si", 0.5346, 0.21, 0.0017], ["Si", 0.7407, 0.0061, 0.0168], ["Si", 0.5273, 0.7779, 0.9968], ["Si", 0.7211, 0.5477, 0.0007], ["O", 0.2241, 0.2576, 0.8058], ["O", 0.3704, 0.4849, 0.6133], ["O", 0.4402, 0.3101, 0.6589], ["O", 0.294, 0.7956, 0.467], ["Ta", 0.8104, 0.3488, 0.5995], ["O", 0.3897, 0.9679, 0.8826], ["O", 0.2459, 0.8057, 0.5552], ["O", 0.2233, 0.1843, 0.6612], ["Ta", 0.3137, 0.6752, 0.7195], ["O", 0.6342, 0.1171, 0.4422], ["O", 0.5904, 0.8494, 0.9521], ["O", 0.3086, 0.8426, 0.7133], ["O", 0.828, 0.9048, 0.9891], ["O", 0.8966, 0.688, 0.6667], ["Zr", 0.4732, 0.0032, 0.9352], ["O", 0.8946, 0.5018, 0.613], ["O", 0.1402, 0.044, 0.8681], ["Zr", 0.6722, 0.8323, 0.5218], ["Zr", 0.8636, 0.0636, 0.7261], ["Ta", 0.8367, 0.3911, 0.9229], ["Zr", 0.0588, 0.2631, 0.6856], ["O", 0.8365, 0.2141, 0.9059], ["Ta", 0.7599, 0.6115, 0.8481], ["O", 0.874, 0.8745, 0.4397], ["Zr", 0.4265, 0.5955, 0.8365], ["O", 0.2828, 0.2567, 0.577], ["O", 0.7705, 0.4111, 0.5456], ["O", 0.6579, 0.344, 0.9192], ["O", 0.1993, 0.9322, 0.6447], ["O", 0.098, 0.6009, 0.8523], ["O", 0.9243, 0.2619, 0.7375], ["O", 0.8844, 0.2904, 0.6552], ["O", 0.0113, 0.085, 0.6919], ["Ta", 0.8042, 0.3739, 0.7095], ["O", 0.9618, 0.1081, 0.7886], ["Zr", 0.7898, 0.9993, 0.5965], ["O", 0.0384, 0.1507, 0.9595], ["O", 0.6482, 0.0771, 0.6266], ["O", 0.1451, 0.8076, 0.9038], ["Zr", 0.7775, 0.8175, 0.9204], ["O", 0.1762, 0.5812, 0.959], ["O", 0.1974, 0.9055, 0.8087], ["Ta", 0.2892, 0.3372, 0.6272], ["O", 0.0286, 0.4287, 0.7992], ["O", 0.8074, 0.4453, 0.8615], ["Ta", 0.0363, 0.5753, 0.6524], ["O", 0.8459, 0.9098, 0.7613], ["O", 0.8116, 0.9222, 0.6844], ["O", 0.0133, 0.2463, 0.8535], ["O", 0.0075, 0.4471, 0.9089], ["O", 0.7699, 0.4155, 0.7662], ["O", 0.8794, 0.9541, 0.9012], ["O", 0.9967, 0.7212, 0.7416], ["O", 0.3356, 0.0255, 0.5257], ["Zr", 0.8896, 0.2884, 0.8031], ["O", 0.7178, 0.7203, 0.4682], ["Zr", 0.8128, 0.6985, 0.605], ["O", 0.4524, 0.6, 0.6926], ["O", 0.8622, 0.6538, 0.8054], ["O", 0.0006, 0.0528, 0.4724], ["Ta", 0.3627, 0.861, 0.517], ["Zr", 0.0409, 0.6118, 0.7902], ["O", 0.4042, 0.8855, 0.9886], ["O", 0.213, 0.0679, 0.7429], ["O", 0.236, 0.2144, 0.4746], ["O", 0.7763, 0.9943, 0.5312], ["Ta", 0.2474, 0.8847, 0.8647], ["O", 0.09, 0.0212, 0.5597], ["O", 0.5038, 0.7839, 0.5391], ["O", 0.4376, 0.4068, 0.7582], ["Zr", 0.897, 0.1553, 0.5126], ["O", 0.8921, 0.3359, 0.9775], ["Zr", 0.7603, 0.5321, 0.4977], ["O", 0.3905, 0.3768, 0.4448], ["Ta", 0.2736, 0.3946, 0.7708], ["Ta", 0.8426, 0.7827, 0.7209], ["O", 0.6448, 0.4494, 0.6974], ["Zr", 0.1127, 0.8709, 0.5943], ["Zr", 0.9898, 0.0999, 0.9018], ["O", 0.919, 0.5099, 0.4681], ["O", 0.0348, 0.253, 0.5288], ["O", 0.8777, 0.6746, 0.8906], ["O", 0.6229, 0.6558, 0.9912], ["O", 0.6304, 0.0495, 0.9012], ["O", 0.1256, 0.4045, 0.6408], ["O", 0.5273, 0.9273, 0.4772], ["O", 0.4929, 0.2505, 0.8708], ["O", 0.636, 0.0936, 0.9921], ["O", 0.1843, 0.6275, 0.6805], ["Zr", 0.5818, 0.5534, 0.7496], ["O", 0.437, 0.0623, 0.687], ["O", 0.5944, 0.5, 0.4707], ["Zr", 0.0579, 0.6475, 0.9149], ["O", 0.9226, 0.8715, 0.6045], ["O", 0.7814, 0.6708, 0.541], ["O", 0.7782, 0.5297, 0.9533], ["O", 0.345, 0.7413, 0.8545], ["O", 0.6691, 0.7417, 0.8746], ["O", 0.1845, 0.3447, 0.7242], ["Zr", 0.5363, 0.4972, 0.6434], ["Zr", 0.1269, 0.3981, 0.859], ["O", 0.7024, 0.6869, 0.7337], ["O", 0.7151, 0.1952, 0.7097], ["O", 0.3695, 0.4242, 0.9696], ["O", 0.655, 0.3428, 0.6244], ["O", 0.0591, 0.6772, 0.6064], ["O", 0.6942, 0.8425, 0.5875], ["O", 0.4308, 0.6568, 0.7697], ["O", 0.6563, 0.6124, 0.6226], ["O", 0.9477, 0.7469, 0.9568], ["O", 0.8438, 0.1841, 0.5784], ["Ta", 0.6591, 0.2047, 0.8798], ["O", 0.7371, 0.2077, 0.8269], ["Zr", 0.5736, 0.1779, 0.6679], ["Zr", 0.1933, 0.1553, 0.5322], ["Zr", 0.1377, 0.0875, 0.8023], ["O", 0.1246, 0.6281, 0.4438], ["O", 0.9457, 0.4737, 0.6994], ["O", 0.2892, 0.4732, 0.828], ["O", 0.4631, 0.5062, 0.8911], ["Ta", 0.4201, 0.3558, 0.915], ["O", 0.2878, 0.0452, 0.9545], ["Ta", 0.271, 0.0209, 0.6903], ["O", 0.8036, 0.2598, 0.4709], ["O", 0.2593, 0.3339, 0.8986], ["O", 0.6087, 0.5657, 0.8153], ["O", 0.4771, 0.2091, 0.9534], ["O", 0.2115, 0.5746, 0.7594]]}, "structure_after_r2scan": {"lattice_angstrom": [[10.88, 0.0, 0.0], [0.0, 10.88, 0.0], [0.0, 0.0, 31.83]], "sites_fractional": [["Si", 0.9723, 0.9798, 0.4269], ["Si", 0.2815, 0.2712, 0.4296], ["Si", 0.0139, 0.5292, 0.4268], ["Si", 0.227, 0.7226, 0.4249], ["Si", 0.5358, 0.0038, 0.431], ["Si", 0.7331, 0.2192, 0.4249], ["Si", 0.4973, 0.4667, 0.429], ["Si", 0.7733, 0.7682, 0.4213], ["Si", 0.1273, 0.3746, 0.3894], ["Si", 0.3815, 0.117, 0.39], ["Si", 0.1245, 0.8752, 0.3864], ["Si", 0.3818, 0.6166, 0.3882], ["Si", 0.6283, 0.3655, 0.3832], ["Si", 0.8762, 0.1202, 0.3821], ["Si", 0.6272, 0.8729, 0.382], ["Si", 0.88, 0.626, 0.3806], ["Si", 0.0034, 0.2527, 0.3431], ["Si", 0.2521, 0.0011, 0.344], ["Si", 0.0028, 0.755, 0.3403], ["Si", 0.2504, 0.4984, 0.3434], ["Si", 0.4979, 0.2426, 0.3422], ["Si", 0.7496, 0.9992, 0.3397], ["Si", 0.4971, 0.7462, 0.3426], ["Si", 0.7495, 0.4978, 0.3415], ["Si", 0.125, 0.125, 0.2991], ["Si", 0.375, 0.375, 0.2991], ["Si", 0.125, 0.625, 0.2991], ["Si", 0.375, 0.875, 0.2991], ["Si", 0.625, 0.125, 0.2991], ["Si", 0.875, 0.375, 0.2991], ["Si", 0.625, 0.625, 0.2991], ["Si", 0.875, 0.875, 0.2991], ["Si", 0.0, 0.0, 0.2563], ["Si", 0.25, 0.25, 0.2563], ["Si", 0.0, 0.5, 0.2563], ["Si", 0.25, 0.75, 0.2563], ["Si", 0.5, 0.0, 0.2563], ["Si", 0.75, 0.25, 0.2563], ["Si", 0.5, 0.5, 0.2563], ["Si", 0.75, 0.75, 0.2563], ["Si", 0.125, 0.375, 0.2136], ["Si", 0.375, 0.125, 0.2136], ["Si", 0.125, 0.875, 0.2136], ["Si", 0.375, 0.625, 0.2136], ["Si", 0.625, 0.375, 0.2136], ["Si", 0.875, 0.125, 0.2136], ["Si", 0.625, 0.875, 0.2136], ["Si", 0.875, 0.625, 0.2136], ["Si", 0.0, 0.25, 0.1709], ["Si", 0.25, 0.0, 0.1709], ["Si", 0.0, 0.75, 0.1709], ["Si", 0.25, 0.5, 0.1709], ["Si", 0.5, 0.25, 0.1709], ["Si", 0.75, 0.0, 0.1709], ["Si", 0.5, 0.75, 0.1709], ["Si", 0.75, 0.5, 0.1709], ["Si", 0.125, 0.125, 0.1282], ["Si", 0.375, 0.375, 0.1282], ["Si", 0.125, 0.625, 0.1282], ["Si", 0.375, 0.875, 0.1282], ["Si", 0.625, 0.125, 0.1282], ["Si", 0.875, 0.375, 0.1282], ["Si", 0.625, 0.625, 0.1282], ["Si", 0.875, 0.875, 0.1282], ["Si", 0.0036, 0.0003, 0.0857], ["Si", 0.248, 0.2542, 0.0836], ["Si", 0.0035, 0.4977, 0.0822], ["Si", 0.2465, 0.7506, 0.082], ["Si", 0.4946, 0.0038, 0.0896], ["Si", 0.7462, 0.2588, 0.085], ["Si", 0.4942, 0.5027, 0.0817], ["Si", 0.75, 0.7482, 0.0896], ["Si", 0.1315, 0.3753, 0.0349], ["Si", 0.3779, 0.1233, 0.0446], ["Si", 0.1196, 0.881, 0.0369], ["Si", 0.3791, 0.6391, 0.0362], ["Si", 0.6239, 0.3783, 0.0367], ["Si", 0.8798, 0.1329, 0.0472], ["Si", 0.619, 0.8736, 0.0529], ["Si", 0.869, 0.6322, 0.0443], ["Si", 0.9928, 0.2414, 0.9972], ["Si", 0.2841, 0.9802, 0.9995], ["Si", 0.94, 0.798, 0.0033], ["Si", 0.2604, 0.5085, 0.9917], ["Si", 0.5331, 0.2063, 0.0007], ["Si", 0.7395, 0.0048, 0.0163], ["Si", 0.5255, 0.7765, 0.9969], ["Si", 0.7178, 0.5477, 0.0001], ["O", 0.2228, 0.254, 0.8031], ["O", 0.362, 0.4786, 0.6104], ["O", 0.4324, 0.3012, 0.6545], ["O", 0.2898, 0.7913, 0.4653], ["Ta", 0.8029, 0.3398, 0.5968], ["O", 0.3903, 0.9637, 0.8812], ["O", 0.2423, 0.7987, 0.5532], ["O", 0.2147, 0.1805, 0.6581], ["Ta", 0.3057, 0.6706, 0.7165], ["O", 0.6328, 0.116, 0.4408], ["O", 0.5877, 0.8478, 0.9513], ["O", 0.2964, 0.8374, 0.7103], ["O", 0.8259, 0.9014, 0.9883], ["O", 0.8908, 0.6816, 0.6625], ["Zr", 0.4707, 0.9997, 0.9351], ["O", 0.8885, 0.4931, 0.6098], ["O", 0.1363, 0.042, 0.8667], ["Zr", 0.666, 0.825, 0.518], ["Zr", 0.8593, 0.0571, 0.7223], ["Ta", 0.8327, 0.3893, 0.9226], ["Zr", 0.0513, 0.2593, 0.6831], ["O", 0.8351, 0.2136, 0.9037], ["Ta", 0.7536, 0.6119, 0.8468], ["O", 0.8708, 0.8723, 0.4388], ["Zr", 0.4211, 0.5941, 0.8344], ["O", 0.2734, 0.2509, 0.573], ["O", 0.7634, 0.4023, 0.5433], ["O", 0.6545, 0.3397, 0.9188], ["O", 0.1875, 0.927, 0.6418], ["O", 0.0913, 0.5964, 0.8503], ["O", 0.9165, 0.2529, 0.7342], ["O", 0.8767, 0.2805, 0.6526], ["O", 0.0095, 0.0779, 0.689], ["Ta", 0.7948, 0.3666, 0.7071], ["O", 0.9605, 0.1019, 0.7853], ["Zr", 0.7823, 0.9889, 0.594], ["O", 0.0364, 0.1505, 0.9583], ["O", 0.6368, 0.0666, 0.6231], ["O", 0.1393, 0.8052, 0.9014], ["Zr", 0.7747, 0.8156, 0.9201], ["O", 0.1736, 0.5796, 0.9569], ["O", 0.2009, 0.9065, 0.8075], ["Ta", 0.2804, 0.3299, 0.6232], ["O", 0.0256, 0.4239, 0.7966], ["O", 0.7967, 0.4481, 0.8616], ["Ta", 0.0296, 0.5685, 0.6488], ["O", 0.8393, 0.9033, 0.757], ["O", 0.8107, 0.9169, 0.6795], ["O", 0.0113, 0.2417, 0.8504], ["O", 0.0022, 0.4444, 0.9063], ["O", 0.7672, 0.4069, 0.7636], ["O", 0.8767, 0.952, 0.9], ["O", 0.9892, 0.7126, 0.7377], ["O", 0.327, 0.0199, 0.5225], ["Zr", 0.8876, 0.2795, 0.8003], ["O", 0.7155, 0.713, 0.4655], ["Zr", 0.804, 0.6879, 0.6006], ["O", 0.4444, 0.5965, 0.6891], ["O", 0.8552, 0.6504, 0.8029], ["O", 0.9961, 0.0502, 0.4718], ["Ta", 0.3581, 0.8557, 0.5149], ["Zr", 0.0332, 0.608, 0.7886], ["O", 0.4025, 0.8828, 0.9875], ["O", 0.207, 0.0644, 0.7405], ["O", 0.2269, 0.2125, 0.4719], ["O", 0.7682, 0.9869, 0.529], ["Ta", 0.2457, 0.8849, 0.8641], ["O", 0.0839, 0.0128, 0.5575], ["O", 0.4996, 0.776, 0.536], ["O", 0.4291, 0.4053, 0.7548], ["Zr", 0.8858, 0.1517, 0.5099], ["O", 0.8911, 0.3338, 0.976], ["Zr", 0.7572, 0.5211, 0.4941], ["O", 0.3862, 0.3737, 0.4436], ["Ta", 0.266, 0.3919, 0.7683], ["Ta", 0.8377, 0.7758, 0.7167], ["O", 0.6353, 0.4427, 0.6954], ["Zr", 0.1057, 0.8621, 0.5909], ["Zr", 0.9867, 0.0976, 0.9012], ["O", 0.9183, 0.5038, 0.4659], ["O", 0.0239, 0.246, 0.528], ["O", 0.875, 0.677, 0.8876], ["O", 0.6192, 0.6541, 0.9888], ["O", 0.6276, 0.048, 0.8996], ["O", 0.1182, 0.3984, 0.6374], ["O", 0.5251, 0.9249, 0.4754], ["O", 0.4911, 0.2487, 0.8692], ["O", 0.6353, 0.0912, 0.9901], ["O", 0.1774, 0.6211, 0.6771], ["Zr", 0.5731, 0.553, 0.7467], ["O", 0.424, 0.0552, 0.6827], ["O", 0.5889, 0.4964, 0.4688], ["Zr", 0.0537, 0.6463, 0.9137], ["O", 0.9152, 0.859, 0.5994], ["O", 0.7759, 0.6606, 0.5379], ["O", 0.7757, 0.5287, 0.9524], ["O", 0.3378, 0.7376, 0.853], ["O", 0.663, 0.7389, 0.8745], ["O", 0.1753, 0.342, 0.7217], ["Zr", 0.5266, 0.4886, 0.6405], ["Zr", 0.1223, 0.3962, 0.8575], ["O", 0.6955, 0.6821, 0.7289], ["O", 0.7068, 0.1874, 0.7059], ["O", 0.3664, 0.4253, 0.9673], ["O", 0.6473, 0.3345, 0.6216], ["O", 0.0538, 0.6659, 0.6023], ["O", 0.6873, 0.8328, 0.5846], ["O", 0.4226, 0.6549, 0.7666], ["O", 0.6481, 0.6011, 0.6192], ["O", 0.9423, 0.7423, 0.9555], ["O", 0.8338, 0.1747, 0.5762], ["Ta", 0.6565, 0.2023, 0.8784], ["O", 0.7349, 0.2056, 0.8251], ["Zr", 0.5646, 0.1679, 0.6644], ["Zr", 0.1831, 0.1484, 0.5282], ["Zr", 0.1361, 0.0848, 0.8009], ["O", 0.1217, 0.6262, 0.4425], ["O", 0.9365, 0.4647, 0.6956], ["O", 0.2823, 0.4736, 0.8247], ["O", 0.4605, 0.5028, 0.8878], ["Ta", 0.4184, 0.3546, 0.9139], ["O", 0.2847, 0.0379, 0.9526], ["Ta", 0.2582, 0.0159, 0.6874], ["O", 0.7967, 0.2634, 0.4693], ["O", 0.2585, 0.3339, 0.8956], ["O", 0.6037, 0.5686, 0.8115], ["O", 0.4738, 0.2067, 0.9522], ["O", 0.203, 0.5719, 0.7565]]}, "definitions": "The barrier for holes is the channel's valence edge less the insulator's, and that for electrons is the insulator's conduction edge less the channel's. By our own rule, the glass's valence edge passes over one filled level for every 20 anions, which in oxides usually puts it 0.2 to 0.7 eV under the highest, and with nitrogen can put it further. Its conduction edge passes over up to as many empty levels that are spread over fewer than ten atoms.", "run_times": ["r²SCAN and HSE06 on the channel's crystal in our DFT code (8 atoms): 26 s on 16 vCPUs (Intel Xeon).", "melt, quench and vibrations of the glass with PET-MAD, 6 runs (96 atoms): 2,016 to 2,925 s each on 4 vCPUs (AMD EPYC).", "r²SCAN relaxation of the glass in our DFT code, 6 runs (96 atoms): 234 to 653 s each on 16 vCPUs (AMD EPYC, Intel Xeon).", "levels of the glass in our DFT code, once with HSE06 and twice with dielectric-dependent PBE0, 6 runs (96 atoms): 194 to 673 s each on 16 vCPUs (AMD EPYC, Intel Xeon).", "melt and quench of the insulator on the channel with PET-MAD, 10 runs (216 atoms): 495 to 1,370 s each on 16 vCPUs (AMD EPYC, Intel Xeon).", "r²SCAN relaxation of the stack in our DFT code, 10 runs (216 atoms): 96 to 228 s each on 16 vCPUs (AMD EPYC, Intel Xeon)."]}